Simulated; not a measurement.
{"formula": "HfVCo", "space_group": "Amm2", "property": "magnetic ground state among collinear orders", "method": {"name": "r²SCAN", "program": "dft", "known_error": "On metals of V to Ni other than oxides and halides in our tests, it told rightly whether a magnet has a net moment or is an antiferromagnet in 82 of 96, made strong magnets' net moments 14% too large on average, and gave moments to 13 of 22 that have no magnetic order. Its competing phases and elements may have used any of our builds. Put on one zero, their energies agreed within 0.13 meV per atom in nine of ten, but about one magnetic run in fifty ended in another state."}, "notes": ["The moments are spins alone, and a site's is that within a sphere whose radius is about 0.4 of its atom's shortest bond.", "A label such as V2 counts that element's sites, in the structure's order.", "The values with spin–orbit coupling rest on a further run, with no atom moved and the spins started along c. All the others leave it out.", "r²SCAN puts the magnetic metals Cr, Fe and Co too low in energy beside many of their compounds, so one that has been made can seem unstable, most of all where that element is among its competing phases.", "Plain r²SCAN's moments in the antiferromagnetic metals that we tested were about right where the measured ones are large, but 1 to 2 μB too high where those are about 2 μB or less. Plain r²SCAN also gives moments, small or large, to many metals that have no magnetic order."], "caution": "Some of these results are doubtful; see the notes after them.", "values": {"magnetic_order": "antiferromagnetic", "kind_of_order_is_decided_in_this_method": false, "net_moment_μB_per_formula_unit": 0.0, "site_moments_μB": {"V2": [0.05, -0.05], "Co1": [0.03, -0.03], "Co2": [0.74, -0.74], "Co3": [0.48, -0.48, 0.44, -0.44]}, "with_spin_orbit": {"sizes_of_spin_moments_μB": {"Co": {"from": 0.03, "to": 0.71}}}, "without_it_on_the_same_k_points": {"sizes_of_spin_moments_μB": {"Co": {"from": 0.03, "to": 0.74}}}, "list_of_orders": [{"order": "the ground state's order (spins opposed in all of the Co2–Co3 pairs at 2.45 Å, all of the Co3–Co3 pairs at 2.58 Å and none of the Co2–Co2 pairs at 7.97 Å)", "energy_meV_per_magnetic_atom": -1.7}, {"order": "spins opposed in all of the Co2–Co3 pairs at 2.45 Å, none of the Co3–Co3 pairs at 2.58 Å and none of the Co2–Co2 pairs at 7.97 Å (0.3 to 0.6 μB on Co)", "energy_meV_per_magnetic_atom": -1.2}, {"order": "spins opposed in all of the Co2–Co3 pairs at 2.45 Å, all of the Co3–Co3 pairs at 2.58 Å and all of the Co2–Co2 pairs at 7.97 Å (0.3 to 0.6 μB on Co)", "energy_meV_per_magnetic_atom": -1.1}, {"order": "parallel spins on Co2 (0.2 μB on only 1/3 of the Co)", "energy_meV_per_magnetic_atom": 0}]}, "structure": {"cell": {"a": 7.979, "b": 5.04, "c": 8.735}, "sites": [["Hf", "4c", 0.196, 0, 0], ["Hf", "4c", 0.3209, 0, 0.3301], ["V", "4c", 0.2632, 0, 0.6629], ["V", "4d", 0, 0.2461, 0.2575], ["Co", "2a", 0, 0, 0.5008], ["Co", "2b", 0.5, 0, 0.8365], ["Co", "4e", 0.5, 0.244, 0.0797]], "relaxed_in": "r²SCAN", "starting_structure": "a calculated one from the Open Quantum Materials Database"}, "ground_state": {"method": "r²SCAN", "program": "dft", "energy_above_hull_meV_per_atom": 70}, "notes_on_the_results": {"notes": ["By their coarse meshes of k-points, the list's energies can be several meV off.", "Another structure of this formula, one from Alexandria in space group Imma, lies 10 meV per atom below the crystal.", "The magnetic order is undecided, since the lowest states are too close to rank with confidence. The values are for one of them. Spins are opposed in all of the Co2–Co3 pairs at 2.45 Å and in none of the Co3–Co3 pairs at 2.46 Å. DFT often gives a metal weak moments that the real one lacks, so this one's may not be real.", "This is the lowest state found from eight collinear starts. The list's distances and energies, per magnetic atom, are from rougher runs with fewer k-points, on the structure relaxed from parallel spins. With the two compared states relaxed and with the full k-points, this state lies 2.3 meV per magnetic atom below the state whose large Co spins are parallel. The list leaves out further states, from 0.0 up. The atoms that count as magnetic here are 3/4 of the Co."]}}